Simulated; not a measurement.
{"formula": "MgCdSeS", "space_group": "R3m", "property": "orbital make-up of the electronic states", "method": {"name": "r²SCAN+rVV10, with Löwdin's projections of the states", "program": "our DFT code", "known_error": "In our tests on 61 crystals, our DFT code and VASP agreed within 0.05 eV on a centre and 1 point on a share nine times in ten, but another choice of orbitals often changes a share by 10 to 60% of itself, and typically moves a centre by 0.1 eV, or by 0.3 for an early metal's d and 0.7 for a metal's p."}, "notes": ["Our DFT code projects the states on free atoms' orbitals, made orthogonal by Löwdin's method, and our own script averages over energy, so counts and shares are approximate.", "A shell's centre is the mean energy of the middle 80% of its filled states, over all its element's atoms, and its marks are the means around their 10% and 90% points. Its count includes its share of the bonds, so a formally empty shell has one too.", "In our tests against measurement (in arXiv:1505.05245 and arXiv:2007.11150), r²SCAN put the d states of Zn and Cd 1.6 to 3.2 eV too high.", "Energies are from the valence-band top, and states are counted down to −17 eV. A shell may have gaps between its marks, so its centre is a mean and needn't be a level. Weight in a distant band can pull a mark far out, and the centre too.", "The shares of the highest filled and the lowest empty state are means over any states that are degenerate with them. Those within 0.3 eV can differ, since a flatter band nearby can outweigh that state.", "These states are calculated without spin–orbit coupling, which would split Se 4p.", "The remaining notes are on the crystal's structure and ground state.", "The gap in r²SCAN+rVV10 is typically 20 to 30% too narrow, by our tests."], "caution": "Some of these results are doubtful; see the notes after them.", "structure": {"cell": {"a": 4.15, "c": 20.441}, "sites": [["Mg", "3a", 0, 0, 0], ["Cd", "3a", 0, 0, 0.4907], ["Se", "3a", 0, 0, 0.8745], ["S", "3a", 0, 0, 0.3667]], "relaxed_in": "r²SCAN+rVV10", "starting_structure": "a calculated one from the Alexandria database"}, "values": {"filled_shells": {"Cd 4d": {"electrons_per_atom": 10.0, "centre_eV": -7.78, "lower_mark_eV": -8.0, "upper_mark_eV": -7.4}, "Se 4p": {"electrons_per_atom": 5.3, "centre_eV": -1.93, "lower_mark_eV": -4.3, "upper_mark_eV": -0.6}, "S 3p": {"electrons_per_atom": 5.4, "centre_eV": -2.48, "lower_mark_eV": -3.8, "upper_mark_eV": -1.4}}, "shares_within_0.3_eV_of_the_valence_band_top_percent": {"Se 4p": 89, "Cd 4d": 5, "S 3p": 3, "the rest": 3}, "shares_within_0.3_eV_of_the_conduction_band_bottom_percent": {"Se 4p": 6, "S 3p": 3, "the rest": 91}, "shares_of_the_highest_filled_state_percent": {"Se 4p": 90, "Cd 4d": 5, "S 3p": 3, "the rest": 2}, "shares_of_the_lowest_empty_state_percent": {"Se 4p": 2, "S 3p": 1, "the rest": 96}}, "ground_state": {"method": "r²SCAN+rVV10", "program": "our DFT code", "energy_above_hull_meV_per_atom": 68, "magnetic_order": "none"}, "notes_on_the_results": {"notes": ["The rest of the states lies in shells that aren't named, such as most elements' outer s, or in no orbital, as between the atoms. At the conduction-band bottom it is so large that the named shells are a poor description. Most metals' empty p shells aren't projected on, so their neighbours' counts and shares take in part of that weight."]}, "run_times": {"this_property": ["Our DFT code, r²SCAN+rVV10 single point with density of states (4 atoms, 7×7×7 k-mesh, 16×16×16 k-mesh for the density of states): 13 s on 16 vCPUs (AMD EPYC)."]}}